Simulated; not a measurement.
{"formula": "ScZrInAl", "space_group": "P4mm", "property": "a calculation that gave no result", "of": {"calculation": "magnetocrystalline anisotropy", "settings": {"functional": "r2SCAN", "self-consistent": false}}, "method": {"name": "magnetocrystalline anisotropy, for the crystal as relaxed in r²SCAN", "program": "dft"}, "notes": ["The remaining notes are on the crystal's structure and ground state.", "r²SCAN can give a metal moments that are too large, or that the real one lacks, and can choose the wrong order."], "caution": "The crystal's structure or ground state is in some doubt; see the notes after the results.", "structure": {"cell": {"a": 3.073, "c": 8.749}, "sites": [["Sc", "1a", 0, 0, 0], ["Zr", "1a", 0, 0, 0.4671], ["In", "1b", 0.5, 0.5, 0.7344], ["Al", "1b", 0.5, 0.5, 0.2347]], "relaxed_in": "r²SCAN", "starting_structure": "a calculated one from the Alexandria database"}, "ground_state": {"method": "r²SCAN", "program": "dft", "energy_above_hull_meV_per_atom": 67, "magnetic_order": "ferromagnetic", "kind_of_order_is_decided_in_this_method": false}, "notes_on_the_results": {"notes": ["The anisotropy is not settled, since the spins' response to spin–orbit coupling could not be solved.", "The remaining notes are on the crystal's structure and ground state.", "The magnetic order is undecided, since the lowest states are too close to rank with confidence."]}, "run_times": {"this_calculation": ["r²SCAN single point with force-theorem magnetic anisotropy, stopped by an error (4 atoms, 432 k-points, spin-polarised): 15 s on 16 vCPUs (AMD EPYC)."]}}